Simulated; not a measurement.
{"formula": "Co2NiGa8", "space_group": "Cmmm", "property": "relaxed structure and formation energy", "method": {"name": "r²SCAN", "program": "dft", "known_error": "On alloys and other crystals with few anions or none in our tests, it missed measured formation enthalpies by 0.05 eV per atom and volumes by 1.5% on average. Its competing phases and elements may have used any of our builds. Put on one zero, their energies agreed within 0.13 meV per atom in nine of ten, but about one magnetic run in fifty ended in another state."}, "notes": ["A learned potential took the relaxation's first steps, and DFT finished it. No distortion of lower symmetry was looked for, except any that an order of spins or orbitals brings, so the crystal may be unstable against one.", "The hull is built from a list of measured and predicted phases of these elements, in the same method. Most of those were relaxed by a learned potential and then loosely by DFT, which in a few left the potential's cell as it was.", "In our tests the cohesive energies of 22 transition metals missed by 0.4 eV per atom on average, and a compound carries its elements' errors in proportion.", "The states at the Fermi level are averaged over about 0.1 eV.", "A label such as Ga1 counts that element's sites, in the structure's order.", "The formation energy is relative to ferromagnetic fcc Co (lower in r²SCAN than its usual form), ferromagnetic fcc Ni and α-Ga.", "Our list of phases has no other structure of this formula, so none was compared.", "r²SCAN puts the magnetic metals Cr, Fe and Co too low in energy beside many of their compounds, so one that has been made can seem unstable, most of all where that element is among its competing phases. In our tests, the formation energies of CoSb, Co₂P, Zr₂Co, HfCo₂, FeGe, FeSi and Cr₃Si lay about 0.1 to 0.2 eV per atom above measured ones, but those of Pt's alloys with Cr or Fe (CrPt₃, FePt, FePt₃ and Fe₃Pt) lay about as far below."], "structure": {"cell": {"a": 8.021, "b": 10.56, "c": 4.055}, "sites": [["Co", "4i", 0, 0.2475, 0], ["Ni", "2a", 0, 0, 0], ["Ga", "4j", 0, 0.1293, 0.5], ["Ga", "4j", 0, 0.3816, 0.5], ["Ga", "8p", 0.2411, 0.3754, 0]], "relaxed_in": "r²SCAN", "before_relaxation": {"source": "a calculated one from the Alexandria database", "space_group": "Cmmm", "cell": {"a": 8.134, "b": 10.71, "c": 4.107}, "sites": [["Co", "4i", 0, 0.2475, 0], ["Ni", "2a", 0, 0, 0], ["Ga", "4j", 0, 0.1292, 0.5], ["Ga", "4j", 0, 0.3815, 0.5], ["Ga", "8p", 0.241, 0.3756, 0]]}}, "values": {"formation_energy_eV_per_atom": -0.169, "energy_above_hull_meV_per_atom": 67, "cohesive_energy_eV_per_atom": 3.52, "band_gap_eV": 0.0, "states_at_fermi_level_per_eV_per_atom": 0.48, "unenhanced_sommerfeld_coefficient_mJ_per_K2_per_mol_of_atoms": 1.14, "density_g_per_cm3": 7.1, "volume_Å3_per_atom": 15.61, "magnetic_order": "none", "dimensions_of_bonding": 3, "is_polar": false, "nearest_neighbours_Å": {"Co–Ga": 2.36, "Ni–Ga": 2.44}, "neighbours": {"Co": "8 Ga at 2.36 to 2.47 Å and 1 Ni at 2.61 Å", "Ni": "8 Ga (4 at 2.44 and 4 at 2.46 Å) and 2 Co at 2.61 Å", "Ga1": "2 Co at 2.38 Å, 2 Ni at 2.44 Å and 6 Ga (1 at 2.66, 1 at 2.73 and 4 at 2.90 Å)", "Ga2": "2 Co at 2.47 Å and 6 Ga (1 at 2.50, 1 at 2.66 and 4 at 2.80 Å)", "Ga3": "2 Co at 2.36 and 2.45 Å, 1 Ni at 2.46 Å and 6 Ga at 2.63 to 2.90 Å"}, "lowest_mixture_of_other_formulas": [{"formula": "CoGa3", "space_group": "P4_2/mnm", "share_of_atoms": 0.727, "formation_energy_eV_per_atom": -0.187, "structure_is_from": "the Materials Project"}, {"formula": "Ni3Ga7", "space_group": "R-3m", "share_of_atoms": 0.182, "formation_energy_eV_per_atom": -0.337, "structure_is_from": "our own calculations"}, {"formula": "Ni2Ga3", "space_group": "P-3m1", "share_of_atoms": 0.091, "formation_energy_eV_per_atom": -0.426, "structure_is_from": "the Materials Project"}], "energy_above_that_mixture_meV_per_atom": 67}, "notes_on_the_results": {"notes": ["No lower state came from starting with parallel or opposed spins."]}, "run_times": {"relaxation_and_ground_state": ["The learned potential PET-OMat, first guess at the structure, which DFT may not use (11 atoms): 8 s on 4 vCPUs (Intel Xeon).", "r²SCAN single point, 7 runs (11 atoms): from 13 s (216 k-points, light settings) to 45 s (504 k-points) on 4 vCPUs, summing to 3.0 min.", "r²SCAN single point, 4 runs (22 atoms, 108 k-points, spin-polarised, light settings): 15 to 22 s each on 16 vCPUs (AMD EPYC), summing to 70 s.", "r²SCAN relaxation, 2 runs (11 atoms): 9 s (240 k-points, 6 steps) and 14 s (504 k-points, 5 steps) on 16 vCPUs (AMD EPYC).", "r²SCAN single point with band energies (11 atoms, 250 k-points, bands at 221 k-points): 16 s on 16 vCPUs (Intel Xeon).", "Together these used 41 vCPU-minutes."]}}